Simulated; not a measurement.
{"formula": "RuNb3S6", "space_group": "P6_322", "property": "surface energy and work function", "of": {"face": "(1 0 -1 0)", "terminations": ["Nb2S4, with RuNb2S4 at 1.67 Å beneath it as cut", "RuNb2S4, with RuNb2S4 at 1.67 Å beneath it as cut"]}, "method": {"name": "r²SCAN on a slab", "program": "dft", "known_error": "In our r²SCAN tests, work functions were 0.2 eV too low on average and up to 0.7 (37 faces of 16 crystals), and five elements' mean surface energies within 21% of measurement; compounds' are untested."}, "notes": ["The surface stress is rough: in our test on one face of a metal, it went from 0.8 to 1.9 N/m with the mesh and the thickness.", "The slab's two sides differ, so its energy and stress are their means, and any pair of numbers is in the order of the terminations.", "The slab is bare and stoichiometric. A learned potential (PET-OMat) chose its cut and starting positions, from which r²SCAN relaxed it, with its middle held. A reconstruction may have been missed, and no other thickness was tried."], "caution": "Some of these results are doubtful; see the notes after them.", "values": {"mean_surface_energy_J_per_m2": 1.58, "work_function_eV": [4.28, 4.44], "mean_tensile_surface_stress_averaged_over_directions_N_per_m": 0.1, "outer_atoms_move_out_from_slab_middle_A": [{"S": 0.04, "Nb": -0.26}, {"Ru": -0.3, "Nb": -0.29, "S": {"least": 0.07, "greatest": 0.17}}]}, "structure": {"cell": {"a": 5.789, "c": 11.918}, "sites": [["Ru", "2c", "1/3", "2/3", 0.25], ["Nb", "2a", 0, 0, 0], ["Nb", "4f", "1/3", "2/3", 0.5029], ["S", "12i", 0.002, 0.3342, 0.3688]], "relaxed_in": "r²SCAN", "starting_structure": "a calculated one from the Open Quantum Materials Database", "slab": {"atoms": 60, "thickness_A": 15.0, "surface_cell": {"a": 5.79, "b": 11.92, "gamma": 90.0}}}, "ground_state": {"method": "r²SCAN", "program": "dft", "energy_above_hull_meV_per_atom": 0, "magnetic_order": "antiferromagnetic"}, "notes_on_the_results": {"notes": ["The slab loses the crystal's weak moments, of up to 0.24 μB, so its energy is counted from the crystal without them. A run can lose moments even where they would lower its energy, so a slab with moments may be lower.", "The cut breaks 11.6 Nb–Nb (3.34 Å), 11.6 Nb–S (2.47 to 2.50 Å) and 2.9 Ru–S (2.39 Å) bonds per nm², for the two new faces together.", "Another cut of this face gives 1.54 J/m².", "The remaining notes are on the crystal's structure and ground state.", "Only some starts reach its moments, and DFT often gives such a metal moments that the real one lacks, so this one's may not be real."]}, "run_times": {"this_property": ["The learned potential PET-OMat, first guess at the structure, which DFT may not use (20 atoms): 13 s on 4 vCPUs (AMD EPYC).", "The learned potential PET-OMat, screening and relaxations of candidate slabs, 4 runs: from 44 s (at most 96 atoms, 1 face) to 3.0 min (at most 96 atoms, 8 faces) on 16 vCPUs (AMD EPYC), summing to 7.0 min.", "r²SCAN relaxation in a fixed cell, 8 runs (spin-polarised, cell with vacuum): from 45 s (20 atoms, 49 k-points, 5 steps) to 15 min (60 atoms, 28 k-points, 8 steps) on 16 vCPUs (Intel Xeon), summing to 68 min.", "r²SCAN single point, 15 runs: from 33 s (20 atoms, 100 k-points, spin-polarised, cell with vacuum) to 16 min (60 atoms, 50 k-points, spin-polarised, cell with vacuum) on 16 vCPUs (Intel Xeon), summing to 91 min.", "Together these used 44 vCPU-hours.", "These runs were for 6 cuts of its faces together."]}}